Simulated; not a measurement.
{"molecule": "V(OiPr)", "what": "The cross section and rate for the ionisation of isopropoxovanadium by electrons, with its polarisability, in the gas", "formula": "C3H7OV", "ligands": {"OiPr": "isopropoxo"}, "about": "Each species is calculated as one molecule in vacuum, in its lowest form found. Molecules are chosen to fill series, and some have never been made.", "series": ["The ions of M(OiPr), in the gas", "The ions of VX, in the gas", "The ions of V(OiPr)ₙ, in the gas"], "method": {"structure": "The lowest form found of the neutral, a quintet, from starts that the learned potential OrbMol-v2 proposed. It was relaxed in ωB97X-D3(BJ), in PySCF.", "cross_section": "The binary-encounter-Bethe (BEB) model of Kim and Rudd (Phys. Rev. A 50, 3954), a formula with no fitted constant, on the binding and kinetic energies of Hartree–Fock orbitals from PySCF 2.15.1. Those are in def2-TZVP. The level with the largest share (82%) of the orbital that ωB97X-D3(BJ)'s ion lacks is moved to ωB97M-V's vertical ionisation energy, as is any that lies above that, and the others keep Hartree–Fock's energies, which are often too deep. The rates depend strongly on those levels, so they're rougher than the peak. It's the total over all the ions that a collision gives, but leaves out excitation followed by autoionisation. Orbitals of like energies are listed together. Atoms beyond Ne have that basis uncontracted, and SBKJC core potentials, after Huo and Kim (Chem. Phys. Lett. 319, 576). Ionisation from those cores is left out.", "on_G₀W₀'s_levels": "The same sum, on ωB97X-D3(BJ)'s orbitals in that basis, with their binding energies from PySCF's G₀W₀ (density-fitted, by analytic continuation), and with no level moved. Each estimates a band of the photoelectron spectrum, without spin–orbit coupling, though beyond about 20 eV a real band often breaks up into satellites. Levels that DFT puts deeper than 40 eV only keep DFT's energies, and are marked so. A level's make-up is Löwdin's, in the free atoms' orbitals. Each spin has levels of its own, which only roughly stand for the ion's multiplets.", "dipole_and_polarisability": "ωB97M-V without its VV10 term, in PySCF, with all electrons in x2c-TZVPPall and diffuse functions. The polarisability is the electronic part alone, from the dipole in small static fields."}, "checks_against_measurements": ["On 1 measured peak cross section of a transition metal's compound, BEB on Hartree–Fock's levels is off by 0.30 Å² (2.0%), but that is too few to judge. BEB on G₀W₀'s levels is off by 9.7%.", "The rates, and the cross sections away from the peak, aren't checked.", "On 23 measured first photoelectron bands of transition metals' compounds (mostly closed shells), G₀W₀ is off by a mean of 0.25 eV (2.6%) and at most 0.7 eV, which passes the limit of 5% that was set beforehand. Their deeper levels aren't checked.", "On 16 measured polarisabilities (of hydrides, halides, three metallocenes and OsO4), ωB97M-V is off by a mean of 0.31 Å³ (3.6%), which passes the limit of 6% that was set beforehand, as do its trends. It had no case like this one, so this counts as unchecked."], "vertical_ionisation_energy_eV": {"ωB97M-V": 6.48, "PBE0-D3(BJ)": 6.59, "r²SCAN-D4": 6.61, "B2GP-PLYP-D3(BJ)": 6.46, "CCSD(T)": 6.55}, "Hartree–Fock_orbitals_[binding_eV,kinetic_eV,electrons]": [[6.6, 12.3, 1, "moved to the ionisation energy"], [10.7, 75.5, 1], [11.1, 50.6, 2], [11.3, 53.4, 1], [11.8, 110.9, 1], [12.0, 121.9, 1], [12.7, 82.3, 1], [13.6, 35.8, 3], [13.9, 50.8, 1], [14.4, 42.2, 2], [14.6, 28.2, 2], [16.0, 35.2, 2], [16.5, 36.8, 2], [17.3, 31.6, 1], [17.4, 35.0, 1], [21.2, 40.7, 2], [25.3, 35.1, 2], [27.8, 41.4, 2], [34.9, 69.0, 2], [49.8, 73.6, 2], [51.6, 72.8, 1], [57.6, 74.1, 2], [58.3, 74.3, 1], [83.5, 40.5, 1], [89.7, 40.8, 1], [305.4, 435.9, 6], [557.7, 794.4, 2]], "BEB_cross_section_Å²": {"8 eV": 0.495, "10 eV": 1.07, "12 eV": 1.65, "15 eV": 2.9, "20 eV": 5.61, "30 eV": 9.47, "50 eV": 12.6, "70 eV": 13.4, "100 eV": 13.1, "200 eV": 10.6, "500 eV": 6.39, "1000 eV": 3.92}, "its_peak": {"eV": 76, "Å²": 13.4}, "BEB_rate_coefficient_for_Maxwellian_electrons_m³_per_s": {"kT = 2 eV": {"value": 1.2e-15, "with_the_methods'_highest_and_lowest_ionisation_energies": [1.1e-15, 1.3e-15]}, "kT = 3 eV": {"value": 5.6e-15, "with_the_methods'_highest_and_lowest_ionisation_energies": [5.3e-15, 5.7e-15]}, "kT = 5 eV": {"value": 2.5e-14, "with_the_methods'_highest_and_lowest_ionisation_energies": [2.4e-14, 2.5e-14]}, "kT = 10 eV": {"value": 1e-13, "with_the_methods'_highest_and_lowest_ionisation_energies": [1e-13, 1e-13]}}, "on_G₀W₀'s_levels": {"G₀W₀_levels_[binding_eV,kinetic_eV,electrons,make-up]": [[6.7, 28.2, 1, "75% V 4s"], [7.7, 115.7, 2, "90% V 3d"], [7.9, 114.0, 1, "90% V 3d"], [9.9, 55.9, 3, "61% O 2p"], [10.2, 63.4, 1, "47% O 2p, 22% C 2p"], [12.7, 35.4, 4, "50% C 2p, 33% H 1s"], [13.3, 42.1, 2, "45% C 2p, 26% O 2p"], [13.8, 27.9, 2, "59% C 2p, 37% H 1s"], [14.6, 33.6, 2, "61% C 2p"], [15.2, 36.3, 2, "55% C 2p"], [15.9, 33.1, 2, "54% C 2p, 20% H 1s"], [19.0, 41.8, 2, "27% H 1s, 26% C 2s"], [22.4, 36.0, 2, "48% C 2s, 33% H 1s"], [24.1, 43.4, 2, "49% C 2s, 23% H 1s"], [29.5, 68.5, 2, "60% O 2s"], [44.3, 73.2, 2, "100% V 3p", "DFT's"], [45.8, 72.3, 1, "98% V 3p", "DFT's"], [48.4, 73.6, 3, "99% V 3p", "DFT's"], [72.5, 40.2, 1, "99% V 3s", "DFT's"], [75.8, 40.5, 1, "99% V 3s", "DFT's"], [279.5, 435.5, 6, "99% C 1s", "DFT's"], [521.8, 793.8, 2, "100% O 1s", "DFT's"]], "BEB_cross_section_Å²": {"8 eV": 0.28, "10 eV": 0.929, "12 eV": 1.84, "15 eV": 3.56, "20 eV": 6.89, "30 eV": 11.4, "50 eV": 15.0, "70 eV": 15.8, "100 eV": 15.5, "200 eV": 12.5, "500 eV": 7.5, "1000 eV": 4.59}, "its_peak": {"eV": 75, "Å²": 15.8}, "BEB_rate_coefficient_for_Maxwellian_electrons_m³_per_s": {"kT = 2 eV": 1.1e-15, "kT = 3 eV": 6e-15, "kT = 5 eV": 2.9e-14, "kT = 10 eV": 1.2e-13}, "agreement": "Its first level, at 6.68 eV, is 3% above ωB97M-V's vertical ionisation energy. Its peak is 18% above that on Hartree–Fock's levels, and its rate at kT = 3 eV is 7% above theirs."}, "in_ωB97M-V": {"dipole_moment_D": 1.24, "mean_polarisability_Å³": 18.1}, "atoms_in_ωB97X-D3(BJ)_Å": "V 0.000 0.000 0.000; C -0.807 -3.224 0.370; C 0.517 -2.947 -0.335; C 1.698 -3.509 0.447; O 0.711 -1.568 -0.545; H -0.808 -2.768 1.365; H -0.973 -4.299 0.487; H -1.642 -2.810 -0.203; H 0.491 -3.428 -1.323; H 1.615 -4.594 0.558; H 2.633 -3.279 -0.067; H 1.733 -3.058 1.444", "run_times": ["ωB97X-D3(BJ) relaxations of a neutral species, with its vibrations, and its single points in four functionals and with spin–orbit coupling, and its ions at that structure, its Hartree–Fock orbitals and its dipole in small fields, in PySCF (12 atoms): 3,174 s on 4 vCPUs (AMD EPYC).", "ωB97X-D3(BJ) single points of a neutral and its cation, with the neutral's Hartree–Fock orbitals and G0W0 levels, in PySCF (12 atoms): 163 s on 4 vCPUs (AMD EPYC)."]}